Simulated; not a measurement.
{"material": "amorphous Er₀.₅Ga₀.₅O₀.₉₁N₀.₃₉ on 4H-SiC", "family": "amorphous insulators on GaN and silicon carbide", "design": {"channel": "4H-SiC", "host": "Er", "guest": "Ga", "share": 0.5, "nitrogen": 0.3}, "what": "one cell of amorphous Er₀.₅Ga₀.₅O₀.₉₁N₀.₃₉", "formula": "Er25Ga25N20O45", "method": "Quenched from the melt with the learned potential PET-MAD, which also gave the vibrations, and relaxed with its cell in r²SCAN (our DFT code). The gap with vibrations is from one snapshot, so its difference from the gap at rest is noisy. A gap is at Γ. It passes over one filled level for every 20 anions, and up to as many empty ones that are spread over fewer than ten atoms. The optical permittivity is from r²SCAN in VASP.", "check_against_measurements": {"summary": "Barriers for holes were compared with 18 photoemission values from three groups, mostly of simple oxides on GaN. A change of insulator within one group's values was 0.63 eV off, against 1.03 eV for predicting no change, but among the metal oxides alone it was hardly better than predicting no change. Barriers for electrons failed the same check (1.6 eV off, no better than no change), and oxynitrides, the interface's own dipole and the other properties are unchecked.", "properties": {"barrier for holes": {"bar": "missed, with an error in a change of 0.63 eV, where 0.5 was allowed and predicting no change gives 1.03", "least_change_taken_as_resolved": "0.65 eV"}}, "failed": {"barrier for electrons": "an error in a change of 1.63 eV, against a bar of 0.50 and 1.60 for predicting no change"}}, "known_limit": "Against 12 measured cases on GaN and SiC, ten of this method's conduction edges were within about 0.8 eV, as often high as low. MgO's was about 3 eV too low, and that of an oxide of Al and Ti 1.5 eV too high. So a change in the barrier for electrons between insulators was no better than predicting none. Where our DFT code holds a lanthanide's 4f shell in the core, it uses pslibrary's PAW files with an added f projector. That projector was set by agreement with VASP, so a repeat in VASP isn't wholly independent.", "caveats": ["The learned potential treated Er as Y. DFT has Er with its 4f shell in the core, so the edges leave out any 4f levels.", "By our own rule, a cell is partly crystallised if its cations' strongest Bragg peak is over half a perfect crystal's. Glassy ones have 0.15 to 0.4 of it, and some lie between.", "The hybrid's gaps of these glasses can miss those of real films by about 2 eV either way. Silica's is 9.9 eV against a measured 8.9 (Afanas'ev and Stesmans, 2000), and MgO's barriers on GaN are 2.3 eV for holes and 0.1 for electrons, against a measured 1.2 and 2.8 (Supardan and colleagues, 2019)."], "quench_ps": 14.1, "partly_crystallised": false, "density_g_cm3": 7.366, "optical_permittivity_zz": 4.338, "gap_ev": {"r2scan": 2.471, "hse06": 3.327, "dielectric_dependent_pbe0": 3.891, "dielectric_dependent_pbe0_with_vibrations": 3.663}, "cations": {"Er": {"anions_around": 6.24, "median_bond_angstrom": 2.299}, "Ga": {"anions_around": 3.96, "median_bond_angstrom": 1.9}}, "largest_force_left_ev_angstrom": 0.03, "structure_from_learned_potential": {"lattice_angstrom": [[11.723, 0.0, 0.0], [0.0, 11.723, 0.0], [0.0, 0.0, 11.723]], "sites_fractional": [["Er", 0.9511, 0.99, 0.5212], ["O", 0.0813, 0.355, 0.3032], ["O", 0.4985, 0.4058, 0.6305], ["O", 0.6456, 0.6226, 0.1619], ["N", 0.8693, 0.6133, 0.5379], ["O", 0.016, 0.2972, 0.9385], ["Er", 0.8333, 0.7715, 0.8567], ["Er", 0.3685, 0.296, 0.5693], ["N", 0.2038, 0.3515, 0.6785], ["Ga", 0.8141, 0.7236, 0.4342], ["N", 0.0666, 0.0854, 0.3928], ["O", 0.2665, 0.4725, 0.2123], ["Ga", 0.5864, 0.0865, 0.1459], ["Ga", 0.0082, 0.8663, 0.028], ["Ga", 0.8145, 0.6478, 0.1329], ["O", 0.4388, 0.7771, 0.9058], ["O", 0.1285, 0.525, 0.8796], ["Ga", 0.4074, 0.5789, 0.4864], ["Ga", 0.7875, 0.2386, 0.2527], ["O", 0.3122, 0.9539, 0.1532], ["Er", 0.2875, 0.8221, 0.0083], ["Er", 0.9233, 0.4565, 0.9184], ["N", 0.1516, 0.6321, 0.6312], ["O", 0.0856, 0.8991, 0.6163], ["Er", 0.5297, 0.6469, 0.7887], ["Er", 0.2864, 0.1038, 0.0254], ["O", 0.1628, 0.7677, 0.8591], ["N", 0.6963, 0.1034, 0.2644], ["O", 0.8094, 0.8967, 0.7017], ["N", 0.7254, 0.3877, 0.2652], ["O", 0.9, 0.3901, 0.7237], ["N", 0.9268, 0.2264, 0.1763], ["Ga", 0.9899, 0.7542, 0.3025], ["O", 0.1096, 0.7951, 0.2053], ["Er", 0.1398, 0.9453, 0.7942], ["Ga", 0.2319, 0.3848, 0.3482], ["O", 0.1045, 0.6955, 0.4053], ["N", 0.8764, 0.6346, 0.2829], ["O", 0.5436, 0.5185, 0.412], ["Er", 0.2375, 0.6539, 0.2686], ["Er", 0.3938, 0.5471, 0.0715], ["O", 0.0207, 0.4947, 0.0802], ["Ga", 0.6112, 0.509, 0.5869], ["N", 0.3352, 0.9993, 0.8664], ["N", 0.3636, 0.8566, 0.6465], ["N", 0.9408, 0.1235, 0.6673], ["Ga", 0.3963, 0.9856, 0.5547], ["Er", 0.6519, 0.9095, 0.5851], ["O", 0.6654, 0.7554, 0.4668], ["O", 0.9315, 0.6204, 0.7921], ["Er", 0.1145, 0.342, 0.1175], ["Er", 0.2213, 0.8004, 0.54], ["Ga", 0.4283, 0.8969, 0.7877], ["Ga", 0.622, 0.1029, 0.4131], ["O", 0.4353, 0.5077, 0.8842], ["Er", 0.0468, 0.2616, 0.7457], ["N", 0.2899, 0.4775, 0.4666], ["O", 0.961, 0.922, 0.8768], ["Ga", 0.8348, 0.5355, 0.6805], ["Er", 0.5742, 0.3555, 0.7929], ["Er", 0.1317, 0.9864, 0.2288], ["O", 0.5226, 0.4246, 0.1166], ["Er", 0.886, 0.457, 0.3903], ["O", 0.8168, 0.0997, 0.8997], ["O", 0.5695, 0.9586, 0.7465], ["O", 0.4172, 0.7141, 0.1628], ["O", 0.5691, 0.2495, 0.9536], ["N", 0.5377, 0.2457, 0.4244], ["O", 0.6607, 0.7365, 0.88], ["N", 0.6824, 0.5276, 0.7329], ["N", 0.8897, 0.8597, 0.3789], ["O", 0.7237, 0.4132, 0.5099], ["N", 0.5146, 0.9851, 0.4483], ["O", 0.7871, 0.5145, 0.0358], ["O", 0.3081, 0.3172, 0.0165], ["Ga", 0.6205, 0.3769, 0.3865], ["Ga", 0.0267, 0.6216, 0.5291], ["N", 0.4463, 0.166, 0.163], ["Ga", 0.0949, 0.6131, 0.0142], ["Ga", 0.465, 0.2901, 0.0607], ["Ga", 0.4255, 0.2126, 0.3138], ["O", 0.2647, 0.9507, 0.4051], ["O", 0.9499, 0.9672, 0.1356], ["Ga", 0.1768, 0.4736, 0.5842], ["Ga", 0.0022, 0.2139, 0.3237], ["O", 0.4966, 0.6315, 0.6025], ["O", 0.3993, 0.2559, 0.7767], ["O", 0.6682, 0.2171, 0.7282], ["O", 0.3766, 0.715, 0.3912], ["O", 0.8708, 0.2609, 0.4089], ["O", 0.9744, 0.7147, 0.0062], ["O", 0.742, 0.0649, 0.5175], ["O", 0.1659, 0.1434, 0.8384], ["Er", 0.5715, 0.6846, 0.3193], ["Er", 0.7798, 0.9263, 0.2209], ["O", 0.1426, 0.9476, 0.0072], ["N", 0.6171, 0.9854, 0.0351], ["Ga", 0.3097, 0.125, 0.7613], ["N", 0.287, 0.236, 0.3827], ["Er", 0.7937, 0.2386, 0.5978], ["O", 0.0414, 0.4635, 0.4977], ["Er", 0.4182, 0.9, 0.2981], ["Er", 0.633, 0.0888, 0.8722], ["Ga", 0.2125, 0.1076, 0.4559], ["Er", 0.9622, 0.1283, 0.0224], ["N", 0.3006, 0.1089, 0.5978], ["O", 0.1396, 0.149, 0.1233], ["O", 0.7842, 0.794, 0.0759], ["O", 0.2325, 0.6499, 0.0688], ["Er", 0.2855, 0.3963, 0.8415], ["Ga", 0.1003, 0.6476, 0.7783], ["O", 0.5981, 0.8533, 0.2431], ["Ga", 0.6744, 0.4651, 0.1382], ["Er", 0.5916, 0.8003, 0.045], ["Ga", 0.8755, 0.0247, 0.7739]]}, "structure_after_r2scan": {"lattice_angstrom": [[11.682, -0.134, -0.009], [-0.134, 11.728, 0.156], [-0.009, 0.156, 11.398]], "sites_fractional": [["Er", 0.9511, 0.9867, 0.524], ["O", 0.0939, 0.3526, 0.2965], ["O", 0.4957, 0.4082, 0.6332], ["O", 0.5889, 0.6205, 0.146], ["N", 0.8706, 0.6144, 0.5389], ["O", 0.0145, 0.2952, 0.9382], ["Er", 0.837, 0.7666, 0.8505], ["Er", 0.3671, 0.2972, 0.5704], ["N", 0.203, 0.3459, 0.681], ["Ga", 0.8109, 0.7244, 0.4335], ["N", 0.0649, 0.0864, 0.3951], ["O", 0.2889, 0.4846, 0.2144], ["Ga", 0.5895, 0.0927, 0.1375], ["Ga", 0.0117, 0.8627, 0.0341], ["Ga", 0.8478, 0.6499, 0.1197], ["O", 0.4401, 0.7692, 0.9151], ["O", 0.1318, 0.5177, 0.8793], ["Ga", 0.4047, 0.5791, 0.4955], ["Ga", 0.788, 0.2491, 0.2486], ["O", 0.3028, 0.9612, 0.1552], ["Er", 0.2899, 0.8258, 0.0169], ["Er", 0.922, 0.4531, 0.9188], ["N", 0.1561, 0.6283, 0.627], ["O", 0.0847, 0.8955, 0.6165], ["Er", 0.5335, 0.6435, 0.7944], ["Er", 0.2782, 0.1016, 0.0237], ["O", 0.158, 0.7609, 0.8664], ["N", 0.6999, 0.1084, 0.2597], ["O", 0.8132, 0.8929, 0.6951], ["N", 0.7242, 0.3979, 0.2627], ["O", 0.901, 0.3869, 0.7272], ["N", 0.9278, 0.2333, 0.1726], ["Ga", 0.9885, 0.7591, 0.3014], ["O", 0.1044, 0.799, 0.1929], ["Er", 0.1432, 0.9389, 0.7963], ["Ga", 0.2438, 0.3858, 0.3418], ["O", 0.1061, 0.7004, 0.4004], ["N", 0.875, 0.6364, 0.2823], ["O", 0.5483, 0.5239, 0.4189], ["Er", 0.2405, 0.6577, 0.2664], ["Er", 0.412, 0.5629, 0.0778], ["O", 0.0196, 0.4928, 0.0804], ["Ga", 0.6108, 0.5134, 0.5886], ["N", 0.3391, 0.9949, 0.8721], ["N", 0.3553, 0.8556, 0.6526], ["N", 0.9425, 0.1235, 0.6641], ["Ga", 0.3999, 0.9855, 0.5596], ["Er", 0.6539, 0.9068, 0.5831], ["O", 0.6628, 0.7536, 0.4682], ["O", 0.9339, 0.6156, 0.7959], ["Er", 0.111, 0.3356, 0.1098], ["Er", 0.2201, 0.8024, 0.538], ["Ga", 0.4293, 0.8925, 0.7925], ["Ga", 0.6241, 0.1044, 0.4118], ["O", 0.4366, 0.5072, 0.89], ["Er", 0.0468, 0.2582, 0.7507], ["N", 0.2931, 0.4714, 0.4705], ["O", 0.962, 0.9132, 0.8744], ["Ga", 0.8342, 0.5302, 0.6811], ["Er", 0.5745, 0.3523, 0.7937], ["Er", 0.1289, 0.9875, 0.2329], ["O", 0.5168, 0.4167, 0.1128], ["Er", 0.878, 0.4627, 0.3932], ["O", 0.8176, 0.094, 0.8985], ["O", 0.5681, 0.9611, 0.7403], ["O", 0.3994, 0.7432, 0.1751], ["O", 0.5704, 0.2404, 0.9559], ["N", 0.5411, 0.2455, 0.4284], ["O", 0.6625, 0.7482, 0.8704], ["N", 0.6826, 0.5263, 0.7395], ["N", 0.8882, 0.8622, 0.3766], ["O", 0.7262, 0.4139, 0.5152], ["N", 0.5157, 0.9838, 0.4476], ["O", 0.7834, 0.5272, 0.0321], ["O", 0.299, 0.3044, 0.0141], ["Ga", 0.6205, 0.3807, 0.3893], ["Ga", 0.0285, 0.6205, 0.5252], ["N", 0.4444, 0.1573, 0.1633], ["Ga", 0.1017, 0.6109, 0.0107], ["Ga", 0.4583, 0.2851, 0.0576], ["Ga", 0.4299, 0.2094, 0.3151], ["O", 0.2612, 0.9486, 0.401], ["O", 0.9488, 0.9667, 0.1356], ["Ga", 0.173, 0.4675, 0.5829], ["Ga", 0.0031, 0.2185, 0.3255], ["O", 0.4947, 0.6347, 0.6116], ["O", 0.3985, 0.2571, 0.7813], ["O", 0.6688, 0.2214, 0.7269], ["O", 0.3751, 0.7146, 0.3985], ["O", 0.8714, 0.2682, 0.4086], ["O", 0.9729, 0.7077, 0.0131], ["O", 0.7429, 0.0645, 0.5201], ["O", 0.1629, 0.1335, 0.8382], ["Er", 0.5584, 0.6918, 0.3198], ["Er", 0.7753, 0.9292, 0.2168], ["O", 0.1442, 0.9456, 0.0016], ["N", 0.6216, 0.9854, 0.0337], ["Ga", 0.3108, 0.1232, 0.7648], ["N", 0.2916, 0.2361, 0.3825], ["Er", 0.7973, 0.2358, 0.5965], ["O", 0.0382, 0.464, 0.4915], ["Er", 0.4154, 0.9057, 0.2919], ["Er", 0.6345, 0.0874, 0.867], ["Ga", 0.2129, 0.107, 0.4576], ["Er", 0.9592, 0.1267, 0.0252], ["N", 0.3047, 0.1073, 0.5993], ["O", 0.1318, 0.144, 0.1224], ["O", 0.7839, 0.7905, 0.0762], ["O", 0.2386, 0.6494, 0.0691], ["Er", 0.2888, 0.3977, 0.8441], ["Ga", 0.1025, 0.6431, 0.7758], ["O", 0.6008, 0.8535, 0.2428], ["Ga", 0.6646, 0.479, 0.1356], ["Er", 0.5973, 0.8027, 0.041], ["Ga", 0.8791, 0.0202, 0.7738]]}, "run_times": ["r²SCAN and HSE06 on the channel's crystal in our DFT code (8 atoms): 8 s on 16 vCPUs (Intel Xeon).", "melt, quench and vibrations of the glass with PET-MAD, 6 runs (115 atoms): 1,894 to 1,980 s each on 4 vCPUs (AMD EPYC).", "r²SCAN relaxation of the glass in our DFT code, 6 runs (115 atoms): 188 to 830 s each on 16 vCPUs (AMD EPYC, Intel Xeon).", "levels of the glass in our DFT code, once with HSE06 and twice with dielectric-dependent PBE0, 6 runs (115 atoms): 333 to 628 s each on 16 vCPUs (AMD EPYC, Intel Xeon).", "melt and quench of the insulator on the channel with PET-MAD, 10 runs (289 atoms): 849 to 2,243 s each on 16 vCPUs (AMD EPYC, Intel Xeon).", "r²SCAN relaxation of the stack in our DFT code, 10 runs (385 atoms): 232 to 567 s each on 16 vCPUs (AMD EPYC, Intel Xeon)."]}